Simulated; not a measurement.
{"formula": "BaCu2Se2", "space_group": "Pnma", "property": "infrared spectrum", "method": {"name": "r²SCAN, from the harmonic vibrations at Γ and the Born charges", "program": "dft", "known_error": "In our tests of r²SCAN on 200 measured infrared and Raman lines of 41 crystals, half of the frequencies were within 1.6% and nine in ten within 7%, soft ones worst, but no intensity was compared with a measurement."}, "notes": ["By symmetry, the optical modes are 10Ag + 5B1g + 10B2g + 5B3g, seen in Raman spectra alone; 9B1u + 4B2u + 9B3u, seen in infrared spectra alone; and 5Au, seen in neither.", "Only a few kinds of bond are examined in naming a mode's motion, so it may also stretch others.", "The lines are at their harmonic, transverse frequencies. Stability away from Γ wasn't calculated. Intensities are areas, averaged over directions and for a mole of the formula as it's written. A relative one has the largest as 100, and is null where symmetry forbids the line. Brackets give the direction of the field that is absorbed. Only the main shares of the kinetic energy are given.", "The remaining notes are on the crystal's structure and ground state.", "r²SCAN puts Cu's and Ag's filled d levels too high, so such a compound's gap is typically 0.6 to 1.1 eV too narrow, and can close."], "caution": "Some of these results are doubtful; see the notes after them.", "values": {"infrared_active_lines": 22, "strongest_line_cm-1": 151, "its_intensity_km_per_mol": 168, "total_intensity_km_per_mol": 708, "highest_polar_longitudinal_frequency_cm-1": 193, "lines": [{"frequency_cm-1": 47, "symmetry": "Au", "relative_intensity": null, "raman_active": false, "kinetic_energy": "Cu 55%, Ba 24%, Se 21%"}, {"frequency_cm-1": 51, "symmetry": "Ag", "relative_intensity": null, "raman_active": true, "kinetic_energy": "Ba 52%, Cu 31%, Se 17%"}, {"frequency_cm-1": 54, "symmetry": "B1g", "relative_intensity": null, "raman_active": true, "kinetic_energy": "Cu 46%, Se 36%, Ba 19%"}, {"frequency_cm-1": 54, "symmetry": "B3g", "relative_intensity": null, "raman_active": true, "kinetic_energy": "Cu 47%, Se 29%, Ba 24%"}, {"frequency_cm-1": 58, "symmetry": "Ag", "relative_intensity": null, "raman_active": true, "kinetic_energy": "Ba 48%, Cu 28%, Se 24%"}, {"frequency_cm-1": 61, "symmetry": "B1u (∥ c)", "relative_intensity": 2, "raman_active": false, "kinetic_energy": "Cu 57%, Se 25%, Ba 18%"}, {"frequency_cm-1": 62, "symmetry": "B1g", "relative_intensity": null, "raman_active": true, "kinetic_energy": "Cu 47%, Se 40%"}, {"frequency_cm-1": 62, "symmetry": "B2u (∥ b)", "relative_intensity": 1, "raman_active": false, "kinetic_energy": "Cu 82%"}, {"frequency_cm-1": 63, "symmetry": "Au", "relative_intensity": null, "raman_active": false, "kinetic_energy": "Cu 62%, Se 26%"}, {"frequency_cm-1": 63, "symmetry": "B3g", "relative_intensity": null, "raman_active": true, "kinetic_energy": "Cu 54%, Se 37%"}, {"frequency_cm-1": 66, "symmetry": "B3u (∥ a)", "relative_intensity": 5, "raman_active": false, "kinetic_energy": "Cu 75%, Se 24%"}, {"frequency_cm-1": 67, "symmetry": "B1u (∥ c)", "relative_intensity": 0, "raman_active": false, "kinetic_energy": "Cu 46%, Ba 44%"}, {"frequency_cm-1": 71, "symmetry": "Ag", "relative_intensity": null, "raman_active": true, "kinetic_energy": "Cu 67%, Se 18%, Ba 15%"}, {"frequency_cm-1": 73, "symmetry": "B2g", "relative_intensity": null, "raman_active": true, "kinetic_energy": "Cu 92%"}, {"frequency_cm-1": 74, "symmetry": "B3u (∥ a)", "relative_intensity": 4, "raman_active": false, "kinetic_energy": "Ba 41%, Cu 40%, Se 19%"}, {"frequency_cm-1": 79, "symmetry": "B1g", "relative_intensity": null, "raman_active": true, "kinetic_energy": "Ba 63%, Cu 33%"}, {"frequency_cm-1": 80, "symmetry": "B2g", "relative_intensity": null, "raman_active": true, "kinetic_energy": "Cu 47%, Ba 31%, Se 22%"}, {"frequency_cm-1": 84, "symmetry": "Ag", "relative_intensity": null, "raman_active": true, "kinetic_energy": "Cu 63%, Ba 29%"}, {"frequency_cm-1": 86, "symmetry": "B3g", "relative_intensity": null, "raman_active": true, "kinetic_energy": "Ba 65%, Cu 27%"}, {"frequency_cm-1": 88, "symmetry": "B2g", "relative_intensity": null, "raman_active": true, "kinetic_energy": "Cu 59%, Se 29%"}, {"frequency_cm-1": 89, "symmetry": "Au", "relative_intensity": null, "raman_active": false, "kinetic_energy": "Ba 62%, Cu 28%"}, {"frequency_cm-1": 91, "symmetry": "B1u (∥ c)", "relative_intensity": 1, "raman_active": false, "kinetic_energy": "Cu 62%, Se 22%, Ba 16%"}, {"frequency_cm-1": 91, "symmetry": "B3u (∥ a)", "relative_intensity": 19, "raman_active": false, "kinetic_energy": "Cu 45%, Ba 43%"}, {"frequency_cm-1": 93, "symmetry": "B2u (∥ b)", "relative_intensity": 9, "raman_active": false, "kinetic_energy": "Ba 53%, Cu 35%"}, {"frequency_cm-1": 98, "symmetry": "Ag", "relative_intensity": null, "raman_active": true, "kinetic_energy": "Cu 52%, Se 27%, Ba 21%"}, {"frequency_cm-1": 99, "symmetry": "B2g", "relative_intensity": null, "raman_active": true, "kinetic_energy": "Cu 63%, Ba 20%, Se 17%"}, {"frequency_cm-1": 99, "symmetry": "B3u (∥ a)", "relative_intensity": 47, "raman_active": false, "kinetic_energy": "Cu 52%, Se 31%, Ba 17%"}, {"frequency_cm-1": 102, "symmetry": "B1u (∥ c)", "relative_intensity": 14, "raman_active": false, "kinetic_energy": "Se 35%, Ba 34%, Cu 31%"}, {"frequency_cm-1": 105, "symmetry": "B2g", "relative_intensity": null, "raman_active": true, "kinetic_energy": "Ba 58%, Cu 37%"}, {"frequency_cm-1": 112, "symmetry": "Au", "relative_intensity": null, "raman_active": false, "kinetic_energy": "Se 84%, Cu 16%", "motion": "stretches Cu–Se"}, {"frequency_cm-1": 113, "symmetry": "B1u (∥ c)", "relative_intensity": 7, "raman_active": false, "kinetic_energy": "Cu 41%, Ba 30%, Se 29%"}, {"frequency_cm-1": 114, "symmetry": "B2g", "relative_intensity": null, "raman_active": true, "kinetic_energy": "Ba 61%, Se 28%"}, {"frequency_cm-1": 114, "symmetry": "B2u (∥ b)", "relative_intensity": 85, "raman_active": false, "kinetic_energy": "Se 76%", "motion": "stretches Cu–Se"}, {"frequency_cm-1": 117, "symmetry": "Ag", "relative_intensity": null, "raman_active": true, "kinetic_energy": "Cu 66%, Se 28%"}, {"frequency_cm-1": 124, "symmetry": "B3u (∥ a)", "relative_intensity": 4, "raman_active": false, "kinetic_energy": "Ba 60%, Cu 33%"}, {"frequency_cm-1": 128, "symmetry": "B1u (∥ c)", "relative_intensity": 19, "raman_active": false, "kinetic_energy": "Cu 59%, Se 38%", "motion": "stretches Cu–Se"}, {"frequency_cm-1": 131, "symmetry": "B3u (∥ a)", "relative_intensity": 33, "raman_active": false, "kinetic_energy": "Cu 56%, Se 44%", "motion": "stretches Cu–Se"}, {"frequency_cm-1": 135, "symmetry": "B2g", "relative_intensity": null, "raman_active": true, "kinetic_energy": "Se 48%, Cu 44%"}, {"frequency_cm-1": 139, "symmetry": "B3g", "relative_intensity": null, "raman_active": true, "kinetic_energy": "Se 65%, Cu 35%", "motion": "stretches Cu–Se"}, {"frequency_cm-1": 140, "symmetry": "B1g", "relative_intensity": null, "raman_active": true, "kinetic_energy": "Se 60%, Cu 37%", "motion": "stretches Cu–Se"}, {"frequency_cm-1": 145, "symmetry": "Ag", "relative_intensity": null, "raman_active": true, "kinetic_energy": "Cu 58%, Se 36%", "motion": "stretches Cu–Se"}, {"frequency_cm-1": 146, "symmetry": "B3u (∥ a)", "relative_intensity": 0, "raman_active": false, "kinetic_energy": "Se 84%", "motion": "stretches Cu–Se"}, {"frequency_cm-1": 151, "symmetry": "B1u (∥ c)", "relative_intensity": 100, "raman_active": false, "kinetic_energy": "Se 61%, Cu 21%, Ba 17%"}, {"frequency_cm-1": 154, "symmetry": "B3u (∥ a)", "relative_intensity": 2, "raman_active": false, "kinetic_energy": "Se 65%, Cu 34%", "motion": "stretches Cu–Se"}, {"frequency_cm-1": 158, "symmetry": "B2g", "relative_intensity": null, "raman_active": true, "kinetic_energy": "Se 96%"}, {"frequency_cm-1": 160, "symmetry": "B1u (∥ c)", "relative_intensity": 28, "raman_active": false, "kinetic_energy": "Se 65%, Cu 35%", "motion": "stretches Cu–Se"}, {"frequency_cm-1": 162, "symmetry": "Ag", "relative_intensity": null, "raman_active": true, "kinetic_energy": "Se 75%, Ba 21%"}, {"frequency_cm-1": 178, "symmetry": "Ag", "relative_intensity": null, "raman_active": true, "kinetic_energy": "Se 80%, Cu 20%", "motion": "stretches Cu–Se"}, {"frequency_cm-1": 180, "symmetry": "Au", "relative_intensity": null, "raman_active": false, "kinetic_energy": "Se 60%, Cu 39%", "motion": "stretches Cu–Se"}, {"frequency_cm-1": 180, "symmetry": "B2u (∥ b)", "relative_intensity": 36, "raman_active": false, "kinetic_energy": "Se 60%, Cu 39%", "motion": "stretches Cu–Se"}, {"frequency_cm-1": 180, "symmetry": "B1u (∥ c)", "relative_intensity": 0, "raman_active": false, "kinetic_energy": "Se 78%, Cu 17%", "motion": "stretches Cu–Se"}, {"frequency_cm-1": 181, "symmetry": "B3u (∥ a)", "relative_intensity": 5, "raman_active": false, "kinetic_energy": "Se 77%, Cu 22%", "motion": "stretches Cu–Se"}, {"frequency_cm-1": 186, "symmetry": "B2g", "relative_intensity": null, "raman_active": true, "kinetic_energy": "Se 74%, Cu 22%", "motion": "stretches Cu–Se"}, {"frequency_cm-1": 189, "symmetry": "B3g", "relative_intensity": null, "raman_active": true, "kinetic_energy": "Se 61%, Cu 37%", "motion": "stretches Cu–Se"}, {"frequency_cm-1": 189, "symmetry": "B1g", "relative_intensity": null, "raman_active": true, "kinetic_energy": "Se 61%, Cu 37%", "motion": "stretches Cu–Se"}, {"frequency_cm-1": 190, "symmetry": "Ag", "relative_intensity": null, "raman_active": true, "kinetic_energy": "Se 88%", "motion": "stretches Cu–Se"}, {"frequency_cm-1": 196, "symmetry": "B2g", "relative_intensity": null, "raman_active": true, "kinetic_energy": "Se 75%, Cu 20%", "motion": "stretches Cu–Se"}]}, "structure": {"cell": {"a": 9.576, "b": 4.198, "c": 10.783}, "sites": [["Ba", "4c", 0.2414, 0.25, 0.1772], ["Cu", "4c", 0.0555, 0.25, 0.8885], ["Cu", "4c", 0.0783, 0.25, 0.4572], ["Se", "4c", 0.341, 0.25, 0.4608], ["Se", "4c", 0.4788, 0.25, 0.8309]], "relaxed_in": "r²SCAN", "starting_structure": "a measured one from the Crystallography Open Database"}, "ground_state": {"method": "r²SCAN", "program": "dft", "energy_above_hull_meV_per_atom": 1, "magnetic_order": "none"}, "notes_on_the_results": {"notes": ["The second strongest line, at 114 cm⁻¹, is 85% as strong as the strongest, so a small error could make them change places.", "The Born charges, as means over directions and each element's atoms, are 2.95 for Ba, 0.93 for Cu and −2.41 for Se. A line's dipole needn't follow from the mean Born charges, since their principal values run from 0.62 to 1.19 for Cu.", "The remaining notes are on the crystal's structure and ground state.", "An estimate puts this formula's other structure higher. It rests on a stored DFT result in the DFT code's r²SCAN+D3, shifted by a fit to the scale of the DFT code's r²SCAN. Only the shift depends on a structure that a learned potential relaxed."]}, "run_times": {"this_property": ["r²SCAN DFPT Γ-point phonons, permittivity and Born charges with their ground state (20 atoms, 60 k-points, 220-point k-mesh for the density and further k-points of its own for the field's response): 11 min on 16 vCPUs (AMD EPYC)."]}}